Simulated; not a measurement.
{"formula": "BaP2TeS8", "space_group": "R-3", "property": "Bader charges", "method": {"name": "r²SCAN, with Bader's analysis of the density", "program": "our DFT code", "known_error": "In our tests on over 100 crystals, our DFT code's and VASP's mean charges of an element differed by 0.01 e in the median, and by about 0.3 e at most, in perchlorates, where our DFT code's match a calculation with all the electrons."}, "notes": ["Sites are numbered by element in the order of the structure's list, and are given only where an element's atoms differ by 0.05 e or more.", "A Bader charge is not an oxidation state: in a salt it's usually smaller, and in an alloy it also counts how the atoms share the space.", "Our own script averages the atoms' charges, and gives any maximum of the density on a bond between two like atoms of a non-metal or metalloid to those atoms.", "The values leave out spin–orbit coupling.", "The remaining notes are on the crystal's structure and ground state.", "The gap in r²SCAN is typically 20 to 30% too narrow, by our tests.", "With spin–orbit coupling a gap in r²SCAN is usually too narrow, so it needn't be nearer the real one than the gap without."], "structure": {"cell": {"a": 6.047, "c": 26.952}, "sites": [["Ba", "3a", 0, 0, 0], ["P", "6c", 0, 0, 0.2498], ["Te", "3b", 0, 0, 0.5], ["S", "6c", 0, 0, 0.3238], ["S", "18f", 0.0059, 0.3626, 0.5597]], "relaxed_in": "r²SCAN", "starting_structure": "a calculated one from the Alexandria database"}, "values": {"mean_charges_e": {"Ba": 1.58, "P": 1.6, "Te": 1.27, "S": -0.76}, "charges_of_unlike_sites_e": {"S1": -0.93, "S2": -0.7}, "mean_basin_volumes_Å3": {"Ba": 27.4, "P": 10.4, "Te": 21.0, "S": 26.9}}, "ground_state": {"method": "r²SCAN", "program": "our DFT code", "energy_above_hull_meV_per_atom": 85, "magnetic_order": "none"}, "run_times": {"this_property": ["Our DFT code, r²SCAN single point with Bader charges (12 atoms, 196 k-points): 22 s on 4 vCPUs (AMD EPYC)."]}}